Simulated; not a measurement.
{"formula": "CuAlBr4", "space_group": "P-42c", "property": "point defect", "of": {"defect": "Al on Cu's site"}, "method": {"name": "HSE06 supercell at one k-point, with the atoms held where r²SCAN+rVV10 left them after a search in PBEsol, and corrected for its size", "program": "VASP 6.6.1, with our DFT code for the band gap and the permittivities, and pydefect 0.10.1 for the correction"}, "notes": ["Charges from +2 to 0 were calculated, in a supercell of 48 atoms whose images lie 11.2 Å apart. There, at one mean-value k-point, away from Γ, VASP relaxed eleven defect structures with PBEsol, and then, with r²SCAN+rVV10, the best at each charge that the defect held. A relaxation stops, often at its first step in the second functional, once it is predicted to gain under 4 meV more in the first or 8 meV in the second, and that gain is counted. One that runs out of steps may have up to 50 meV left. The size correction (after Kumagai and Oba) uses a static permittivity of 4.6 to 5.6 by axis.", "Only the nearest neighbours are listed, so longer bonds may be left out.", "The remaining notes are on the crystal's structure and ground state.", "r²SCAN+rVV10 puts Cu's and Ag's filled d levels too high, so such a compound's gap is typically 1 to 2 eV too narrow, and can close."], "caution": "Some of these results are doubtful; see the notes after them.", "structure": {"cell": {"a": 5.617, "c": 10.573}, "sites": [["Cu", "2e", 0, 0, 0], ["Al", "2b", 0.5, 0, 0.25], ["Br", "8n", 0.2479, 0.265, 0.6267]], "relaxed_in": "r²SCAN+rVV10", "starting_structure": "a measured one from the Crystallography Open Database"}, "values": {"host_band_gap_eV": 3.99, "stable_charges": [2, 0], "further_charges_may_be_stable": true, "transition_levels": [{"charges": "+2/0", "above_valence_band_eV": 1.55, "below_conduction_band_eV": 2.44}]}, "ground_state": {"method": "r²SCAN+rVV10", "program": "our DFT code", "energy_above_hull_meV_per_atom": 0, "magnetic_order": "none"}, "notes_on_the_results": {"notes": ["VASP then ran HSE06 on three of the defect's structures and on the perfect cell, with the atoms held. Those are the states that were stable in r²SCAN or might become so, and the hybrid hasn't tested any other charge. The valence-band top is the perfect cell's highest level, moved by r²SCAN's step from its k-point to the true top, and the gap of 4.0 eV is HSE06's by our DFT code.", "As the Fermi level rises through the gap, the defect's charge goes from +2 to 0. (+2/0) lies 1.55 eV above the valence-band top and 2.44 eV below the conduction-band bottom. It takes more than one electron at once (negative U), and there the charge +1 lies 0.12 eV higher. No negative state was found to be stable in the gap.", "Counting from the valence-band top, the study from r²SCAN+rVV10's energies, in the same gap, has (+2/0) at 1.62 eV.", "At a charge of +2, it has 4 Br at 2.33 Å, where Cu had 4 Br at 2.44 Å. At a charge of 0, it has 6 Br at 2.79 to 3.40 Å and 1 Al at 3.15 Å, where Cu had 4 Br at 2.44 Å (of which 1 Br is now 4.22 Å away), and lies 1.9 Å off the site.", "No run was made at a negative charge, since the search stops where PBEsol shows no level of the defect's own for more electrons, so such a state isn't ruled out.", "HSE06 often makes so wide a gap too narrow, by a few tenths of an eV or, in the widest, by over 2 eV, so levels may lie further from one edge or both than is given, and one just inside the true gap may be missed."], "on_the_method": {"known_error": "This sort of defect wasn't checked systematically, but donors' levels deeper than 0.1 eV were 0.3 eV from measured ones on average, and anion vacancies' 0.5 eV."}}, "run_times": {"this_property": ["Our DFT code, r²SCAN single point, 2 runs (12 atoms): 8 s (36 k-points) and 15 s (128 k-points) on 4 vCPUs (AMD EPYC).", "Our DFT code, r²SCAN single point with band energies, 3 runs (12 atoms): from 6 s (36 k-points, bands at 6 k-points) to 17 s (36 k-points, bands at 43 k-points) on 4 vCPUs (AMD EPYC), summing to 37 s.", "Our DFT code, HSE06 single point with band energies (12 atoms, 32 k-points, bands at 1 k-point): 52 s on 16 vCPUs (AMD EPYC).", "Our DFT code, r²SCAN DFPT Γ-point phonons, permittivity and Born charges with their ground state (12 atoms, 75 k-points, further k-points of its own for the field's response): 38 s on 16 vCPUs (AMD EPYC).", "pydefect, finite-size charge corrections, 11 runs: 1 to 2 s each on 4 vCPUs (AMD EPYC), summing to 20 s.", "Its runs, timed or not, include those on the perfect crystal, and the semilocal search for the defect's structures."]}}